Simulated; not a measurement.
{"formula": "Na5Br4Cl", "space_group": "Immm", "property": "effective masses", "method": {"name": "r²SCAN+rVV10 without spin–orbit coupling or phonons, as the bare bands' conductivity masses, averaged over each edge's carriers at 300 K", "program": "The DFT code and BoltzTraP2 26.3.1", "known_error": "In our tests against HSE06 with spin–orbit coupling, r²SCAN's mean masses were 8% off for the electrons of 12 semiconductors and 13% off for the holes of nine, which were mostly too light."}, "notes": ["A carrier's mass is the harmonic mean over directions.", "The distance to the next band is the least at one k-point, among the states within 0.1 eV of the edge.", "Values are capped at 50 mₑ. A heavier mass is only rough, and the interpolation's noise can make it far too light.", "Coordinates of k are in the reciprocal axes of the conventional cell.", "The remaining notes are on the crystal's structure and ground state.", "The gap of a halide in r²SCAN+rVV10 is typically 25 to 35% too narrow, by our tests."], "values": {"electron_mass_mₑ": 0.34, "electron_masses_by_direction_mₑ": {"along b": 0.34, "along c": 0.34, "along a": 0.35}, "electron_density_of_states_mass_mₑ": 0.34, "effective_density_of_conduction_states_at_300_K_per_cm3": 5e+18, "conduction_bottom_at": "Γ", "distance_to_the_next_conduction_band_eV": 1.91, "hole_mass_mₑ": 2.0, "hole_masses_by_direction_mₑ": {"along a": 0.84, "along b": 3.0, "along c": "over 50"}, "hole_density_of_states_mass_mₑ": 3.3, "effective_density_of_valence_states_at_300_K_per_cm3": 1.5e+20, "valence_top_at": "zone-boundary point k = (0, 0, 1)", "distance_to_the_next_valence_band_eV": 0.03}, "structure": {"cell": {"a": 4.122, "b": 5.841, "c": 20.634}, "sites": [["Na", "2a", 0, 0, 0], ["Na", "4i", 0, 0, 0.2013], ["Na", "4i", 0, 0, 0.4061], ["Br", "4j", 0.5, 0, 0.0991], ["Br", "4j", 0.5, 0, 0.3025], ["Cl", "2d", 0.5, 0, 0.5]], "relaxed_in": "r²SCAN+rVV10", "starting_structure": "a calculated one from the Alexandria database"}, "ground_state": {"method": "r²SCAN+rVV10", "program": "dft", "energy_above_hull_meV_per_atom": 5, "magnetic_order": "none"}, "notes_on_the_results": {"notes": ["The valence band comes within 0.02 eV of its top at Γ too.", "Holes, whose edge lies at the zone-boundary point k = (0, 0, 1): 0.84 mₑ along a, 3.04 along b and over 110 along c, with a harmonic mean of 1.96. Their band comes within 0.02 eV of that edge at Γ, where the gap counts as direct. Their density-of-states mass, with all bands and valleys, is 3.30 mₑ. At the edge's own wavevector, the next band lies 0.17 eV lower. Among the states within 0.1 eV of the edge, that vertical distance falls to about 0.03 eV."]}, "run_times": {"this_property": ["r²SCAN+rVV10 single point with band energies, 2 runs (10 atoms, 40 k-points): 5 s (bands at 1 k-point) and 10 s (bands at 48 k-points) on 4 vCPUs (AMD EPYC).", "r²SCAN+rVV10 single point with band energies, 4 runs (10 atoms, 40 k-points): from 9 s (bands at 178 k-points) to 14 s (bands at 320 k-points) on 16 vCPUs (AMD EPYC), summing to 44 s.", "BoltzTraP2, band interpolation and Boltzmann transport (10 atoms, 8 bands, 298 irreducible k-points): 5 s on 4 vCPUs (AMD EPYC).", "Together these used 13 vCPU-minutes."]}}